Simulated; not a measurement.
{"formula": "Hf4CN3", "space_group": "Pm-3m", "property": "phonon spectrum", "method": {"name": "harmonic phonons by finite displacements in r²SCAN", "program": "The DFT code for the forces and phonopy 4.13 for the interpolation, with our own scripts for the force constants and sums", "known_error": "In our tests on crystals that r²SCAN makes metals without moments, the entropy at 298 K was typically 2% from the measured one and at worst 13% too low (13 crystals), the highest optical frequency at Γ, without any longitudinal shift, typically 4% and at worst 14% (14), and the zone's boundary wasn't tested."}, "notes": ["The force constants are from frozen waves at 5 distinct wavevectors, on a superlattice that is at least 12 Å across.", "The electrons are smeared by 0.15 eV, which weakens any anomaly that comes from the Fermi surface.", "The sums over the modes are given whether or not the crystal survives to each temperature, and leave out anharmonicity, thermal expansion and the electrons' part.", "The k-points can move a metal's low modes far: in our tests a denser mesh raised one by half in one metal, and made a large imaginary one real in another.", "An instability that the Fermi surface causes between the calculated wavevectors could be missed, as could a weak one to a uniform strain.", "The Debye temperature is that of a Debye spectrum with the same mean frequency, and can lie far from the usual one, which rests on the sound waves.", "The dispersion's lines are in the reciprocal axes of the conventional cell, and run from Γ up to the wave that doubles the primitive cell. A point with * is interpolated, which is least sure for the lowest branches, and can make a real mode imaginary.", "The values leave out spin–orbit coupling."], "structure": {"cell": {"a": 4.554}, "sites": [["Hf", "1a", 0, 0, 0], ["Hf", "3c", 0, 0.5, 0.5], ["C", "1b", 0.5, 0.5, 0.5], ["N", "3d", 0.5, 0, 0]], "relaxed_in": "r²SCAN", "starting_structure": "a calculated one from the Alexandria database"}, "values": {"has_imaginary_modes": false, "highest_frequency_cm-1": 636, "optical_frequencies_at_gamma_cm-1": [150, 150, 150, 153, 153, 153, 180, 180, 180, 462, 462, 462, 485, 485, 485, 501, 501, 501, 573, 573, 573], "frequencies_at_zone_boundary_cm-1": {"M": [99, 107, 107, 135, 141, 145, 145, 147, 147, 148, 173, 185, 449, 468, 468, 497, 508, 516, 526, 526, 530, 557, 612, 612], "R": [104, 104, 104, 114, 114, 114, 140, 140, 168, 168, 168, 195, 496, 498, 498, 500, 500, 500, 533, 533, 533, 636, 636, 636], "X": [108, 112, 112, 113, 114, 114, 134, 147, 162, 162, 169, 169, 464, 464, 475, 475, 486, 486, 487, 490, 504, 574, 574, 595]}, "dispersion_cm-1": {"(ζ, 0, 0)": {"ζ = 0": [0, 0, 0, 150, 150, 150, 153, 153, 153, 180, 180, 180, 462, 462, 462, 485, 485, 485, 501, 501, 501, 573, 573, 573], "ζ = 1/8*": [26, 26, 59, 147, 149, 151, 151, 155, 155, 177, 179, 179, 463, 463, 466, 486, 486, 488, 501, 501, 503, 574, 574, 576], "ζ = 1/4*": [53, 53, 100, 135, 138, 148, 148, 160, 160, 168, 176, 176, 464, 464, 473, 485, 485, 494, 498, 498, 505, 575, 575, 584], "ζ = 3/8*": [83, 83, 116, 117, 130, 136, 136, 155, 162, 162, 171, 171, 464, 464, 479, 479, 481, 490, 490, 495, 505, 575, 575, 592], "ζ = 1/2": [108, 112, 112, 113, 114, 114, 134, 147, 162, 162, 169, 169, 464, 464, 475, 475, 486, 486, 487, 490, 504, 574, 574, 595]}, "(ζ, ζ, 0)": {"ζ = 0": [0, 0, 0, 150, 150, 150, 153, 153, 153, 180, 180, 180, 462, 462, 462, 485, 485, 485, 501, 501, 501, 573, 573, 573], "ζ = 1/8*": [37, 48, 78, 144, 147, 150, 152, 156, 156, 175, 178, 180, 464, 466, 468, 486, 487, 492, 500, 502, 506, 574, 576, 579], "ζ = 1/4*": [78, 80, 124, 130, 134, 144, 153, 157, 160, 165, 172, 182, 463, 479, 484, 484, 494, 495, 507, 507, 518, 572, 587, 594], "ζ = 3/8*": [96, 110, 112, 117, 137, 148, 149, 150, 154, 162, 169, 183, 455, 475, 478, 491, 505, 507, 518, 519, 528, 563, 603, 607], "ζ = 1/2": [99, 107, 107, 135, 141, 145, 145, 147, 147, 148, 173, 185, 449, 468, 468, 497, 508, 516, 526, 526, 530, 557, 612, 612]}, "(ζ, ζ, ζ)": {"ζ = 0": [0, 0, 0, 150, 150, 150, 153, 153, 153, 180, 180, 180, 462, 462, 462, 485, 485, 485, 501, 501, 501, 573, 573, 573], "ζ = 1/8*": [55, 55, 91, 146, 147, 147, 148, 156, 156, 176, 176, 182, 467, 469, 469, 486, 493, 493, 503, 503, 508, 575, 580, 580], "ζ = 1/4": [97, 97, 130, 132, 132, 135, 150, 150, 153, 178, 178, 191, 481, 485, 485, 494, 506, 506, 515, 515, 524, 588, 598, 598], "ζ = 3/8*": [108, 108, 115, 118, 119, 119, 143, 143, 169, 173, 173, 194, 492, 498, 498, 500, 505, 505, 528, 528, 533, 619, 623, 623], "ζ = 1/2": [104, 104, 104, 114, 114, 114, 140, 140, 168, 168, 168, 195, 496, 498, 498, 500, 500, 500, 533, 533, 533, 636, 636, 636]}}, "density_of_states": {"bin_width_cm-1": 40, "percent_of_modes": [0, 1, 13, 21, 15, 0, 0, 0, 0, 0, 0, 7, 26, 5, 8, 5]}, "mean_frequency_cm-1": 330, "mean_frequency_by_element_cm-1": {"Hf": 143, "C": 587, "N": 494}, "debye_temperature_of_the_mean_frequency_K": 633, "widest_gap_cm-1": 254, "branch_groups": [{"branches": 12, "range_cm-1": [0, 195], "kinetic_energy_percent": {"Hf": 99}}, {"branches": 9, "range_cm-1": [449, 535], "kinetic_energy_percent": {"N": 98}}, {"branches": 3, "range_cm-1": [557, 636], "kinetic_energy_percent": {"C": 97}}], "zero_point_energy_meV_per_atom": 61.4, "vibrational_free_energy_meV_per_atom": {"50 K": 61, "100 K": 59, "200 K": 48, "298 K": 30, "600 K": -65, "1000 K": -246}, "vibrational_entropy_J_per_K_mol_atoms": {"50 K": 1.5, "100 K": 6.1, "200 K": 14.8, "298 K": 21.9, "600 K": 37.1, "1000 K": 49.3}, "isochoric_heat_capacity_J_per_K_mol_atoms": {"50 K": 4.0, "100 K": 9.4, "200 K": 15.8, "298 K": 19.6, "600 K": 23.3, "1000 K": 24.3}, "isochoric_specific_heat_at_298_K_J_per_g_K": 0.204, "mean_on_site_force_constant_N_per_m": {"Hf": 239, "C": 245, "N": 203}, "rms_displacement_along_one_axis_at_298_K_Å": {"Hf": 0.051, "C": 0.058, "N": 0.06}, "rms_displacement_along_one_axis_at_0_K_Å": {"Hf": 0.027, "C": 0.05, "N": 0.05}}, "ground_state": {"method": "r²SCAN", "program": "dft", "energy_above_hull_meV_per_atom": 13, "magnetic_order": "none"}, "notes_on_the_results": {"notes": ["The zone's boundary is listed only where a wave doubles the cell. The softest mode there has 100% of its kinetic energy on Hf. Hf moves furthest."]}, "run_times": {"this_property": ["r²SCAN single point (8 atoms, 1,024 k-points): 16 s on 4 vCPUs (Intel Xeon).", "r²SCAN single point, 13 runs: from 25 s (8 atoms, 1,024 k-points) to 4.8 min (32 atoms, 256 k-points) on 16 vCPUs, summing to 17 min.", "phonopy, phonon spectrum and thermal properties from given force constants (8 atoms): 2 s on 4 vCPUs (AMD EPYC).", "phonopy, phonon density of states from given force constants (8 atoms): 2 s on 4 vCPUs (AMD EPYC).", "phonopy, phonon dispersion from given force constants (8 atoms): 2 s on 4 vCPUs (AMD EPYC).", "Together these used 4.5 vCPU-hours."]}}